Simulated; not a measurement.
{"material": "amorphous SiO₂/largely crystalline HfO₂ with an oxide layer of 50% Mg and 50% Sc", "family": "dipole layers between amorphous silica and largely crystalline hafnia", "design": {"dopant": "Sc", "codopant": "Mg", "share": 50}, "added_cations_1e14_per_cm2": {"Mg": 3.63, "Sc": 3.63}, "method": "Learned potentials made this structure. NEP89 quenched the two films, and PET-MAD relaxed them, and then, with every mass set to 25 u, melted the middle of the stack at 5000 K, held it at 3200 K for 4.5 ps, cooled it to 1400 K in 9 ps and then to 100 K, and relaxed it. r²SCAN at 500 eV (PAW, Γ point, dipole correction) then relaxed it for up to 12 steps, towards 0.12 eV/Å. Atoms tagged 0 stayed where the potentials put them, and those tagged 2 moved as one body. The undoped stacks' and crystalline oxides' values were calculated beforehand in the DFT code, with the same PAW files. A threshold shift is the vacuum step of a blank, which is the same stack with a layer of HfO₂, less this stack's.", "check_against_measurements": "This method missed its check: for six elements, differences between mean shifts were 0.32 V off, where 0.25 was allowed and predicting no change gives 0.44. That supports a large change's direction, and not its size. The other quantities are unchecked. Measured with Sc alone, in other stacks: −0.05 V for a whole film of its oxide, with fixed charge taken out (Adachi et al., ECS Transactions 11(4), 157, 2007).", "limits": "There is no silicon channel, gate metal or fixed charge, and the layer was put at the interface by hand. The potentials have no explicit long-range electrostatics. PET-MAD's energies favour large dipoles more than r²SCAN's do, so it probably exaggerates differences between layers. The slab's free faces can set its gap. The melt's height is fixed by an assumed volume for each oxide, which the added thickness mostly repeats.", "note": "This is one small glass. Its step scatters from glass to glass by 0.6 to 1.2 V, depending on the layer, so only the mean of many is a prediction. A state's shares are as the DFT code divides it among the atoms, and another division would give other shares.", "zero_of_the_shifts": "The blank only adds HfO₂ to HfO₂, which should shift nothing, yet its vacuum step lies 0.26 ± 0.05 V from that of the stack with no layer, for an unknown cause. So the zero of these shifts is unsure by about that much, and those from the blank were mostly more negative than the measured ones.", "threshold_shift_of_all_cells_V": {"mean": -0.277, "standard_error": 0.072, "cells": 128, "mean_from_the_stack_with_no_layer": -0.012}, "r2SCAN": {"vacuum_step_hafnia_less_silica_eV": -1.065, "slab_gap_eV": 4.069, "highest_filled_state_shares": {"O": 0.95, "Si": 0.0, "Hf": 0.05, "Mg": 0.0, "Sc": 0.0}, "lowest_empty_state_shares": {"O": 0.2, "Si": 0.03, "Hf": 0.02, "Mg": 0.0, "Sc": 0.75}, "threshold_shift_V": -0.397, "largest_force_left_eV_per_angstrom": 0.085, "dopants": {"Mg": {"effective_coordination_number": 3.94, "oxygen_bond_angstrom": 1.987, "share_of_its_oxygens_on_Si": 0.8, "share_of_its_oxygens_on_Hf": 0.33}, "Sc": {"effective_coordination_number": 4.11, "oxygen_bond_angstrom": 2.035, "share_of_its_oxygens_on_Si": 0.5, "share_of_its_oxygens_on_Hf": 0.56}}, "Si_O_Si_bridges": 39, "oxygens_on_one_Si": 18, "O_O_bonds": 0}, "structure_from_the_learned_potentials": {"cell_angstrom": [10.5, 10.5, 28.0], "elements": "O Si O O O O O O O O O O O Si Si Si O O Si Si O O O O Si Si O Si Si O Si O Si O O O O Si O Si Si O O O Si O O O O O Si O O O O O O O Si O Si O Si O O Si Si Si Si O O O Hf O O Hf Hf O O O O O O O O O O O O Hf O O O Hf O Hf O O O O O O Hf O Hf O O Hf Hf Hf O O Hf O O O Hf Hf O O O O Hf O Hf Hf O Hf O Hf O Hf O O Hf Hf O O O Hf O O O Hf Mg Sc Sc O Sc O Mg O Mg O O O O O O Sc O Mg", "tags": "011001110001000011001101111100011001001110000010100101100001111000110011111211222221112122211112112122211122112122221122112121221122211222111212111111111111111111", "positions_angstrom": [[9.02, 7.674, 5.89], [2.828, 10.458, 11.548], [2.977, 7.11, 10.497], [6.569, 7.898, 8.5], [5.704, 0.952, 7.542], [3.155, 9.064, 12.274], [8.452, 8.309, 10.506], [2.572, 1.961, 9.206], [7.184, 9.766, 5.952], [5.627, 4.313, 5.324], [6.888, 3.154, 7.208], [1.226, 3.289, 11.125], [9.786, 10.264, 5.85], [10.114, 6.482, 6.228], [3.222, 9.884, 6.17], [6.782, 3.162, 5.58], [1.722, 3.59, 17.136], [2.502, 1.243, 17.881], [4.653, 4.762, 6.59], [9.652, 3.538, 5.864], [3.744, 3.194, 11.234], [0.575, 6.122, 10.294], [3.261, 10.345, 7.722], [5.792, 2.442, 9.687], [5.762, 6.322, 11.855], [1.975, 6.238, 9.576], [1.975, 10.103, 10.165], [4.442, 5.56, 15.303], [9.175, 4.836, 8.486], [6.327, 1.685, 5.09], [5.993, 0.391, 6.018], [7.145, 10.354, 9.678], [6.417, 0.737, 13.496], [0.166, 2.249, 5.723], [3.303, 5.57, 6.165], [1.7, 6.98, 12.861], [5.41, 5.811, 7.555], [2.508, 6.942, 6.582], [2.064, 8.92, 17.282], [4.877, 2.056, 11.04], [7.702, 8.908, 9.196], [2.224, 7.022, 8.175], [3.272, 8.268, 6.09], [9.987, 6.098, 7.82], [8.67, 9.215, 6.38], [1.891, 0.118, 5.549], [9.561, 1.759, 11.309], [4.352, 3.371, 7.426], [7.57, 0.048, 12.531], [10.084, 5.055, 5.418], [0.534, 0.724, 6.252], [9.475, 3.985, 9.835], [1.067, 7.062, 5.871], [4.228, 0.591, 10.964], [5.657, 6.254, 10.229], [8.748, 9.251, 8.002], [8.274, 3.358, 5.008], [9.363, 3.619, 7.448], [5.638, 2.512, 8.015], [5.995, 1.898, 12.237], [10.101, 3.277, 11.108], [6.458, 5.019, 12.38], [10.056, 3.828, 14.047], [4.597, 10.316, 5.45], [0.81, 0.624, 7.882], [6.348, 6.304, 8.755], [2.502, 3.293, 10.116], [2.979, 7.467, 12.051], [2.168, 0.381, 8.772], [7.698, 5.417, 8.75], [9.71, 4.17, 12.407], [2.571, 4.689, 9.336], [0.514, 7.514, 17.61], [10.308, 0.39, 16.192], [7.355, 8.616, 19.324], [1.968, 0.74, 22.559], [3.634, 2.698, 16.958], [2.331, 6.462, 18.051], [3.717, 7.139, 22.99], [3.717, 9.946, 22.931], [7.216, 9.948, 22.939], [7.218, 1.889, 22.989], [3.717, 4.696, 22.936], [9.009, 8.39, 17.345], [7.194, 3.558, 19.387], [3.625, 8.903, 19.283], [8.957, 4.743, 20.983], [5.604, 8.456, 16.613], [8.966, 7.464, 21.175], [8.966, 0.742, 22.561], [5.466, 9.991, 20.977], [3.272, 2.142, 15.167], [5.342, 10.098, 13.88], [7.044, 7.543, 17.733], [10.414, 5.786, 18.44], [1.967, 5.991, 22.563], [9.14, 2.994, 17.33], [3.525, 4.717, 14.293], [8.956, 9.992, 20.977], [0.283, 2.368, 14.074], [7.215, 4.699, 22.944], [5.466, 4.743, 20.982], [5.468, 0.741, 22.563], [7.805, 0.558, 17.783], [5.582, 4.566, 18.639], [7.708, 8.605, 14.702], [3.717, 1.887, 22.989], [0.218, 3.327, 21.463], [0.36, 1.896, 17.327], [1.791, 4.69, 18.831], [1.965, 4.738, 20.981], [0.306, 8.735, 19.286], [3.719, 8.576, 21.46], [1.968, 2.212, 21.171], [5.467, 7.464, 21.178], [1.964, 9.987, 20.976], [3.821, 7.798, 17.594], [8.953, 4.388, 18.788], [0.215, 9.946, 22.929], [0.218, 7.139, 22.989], [0.11, 0.714, 18.899], [6.964, 1.505, 14.771], [0.218, 8.576, 21.459], [4.328, 6.732, 12.6], [7.217, 3.332, 21.466], [1.977, 10.108, 18.905], [7.219, 7.14, 22.991], [3.718, 3.328, 21.463], [0.255, 3.421, 19.354], [8.94, 9.934, 18.822], [0.219, 1.887, 22.988], [8.966, 5.993, 22.566], [5.47, 2.214, 21.177], [7.536, 5.6, 17.885], [5.81, 8.242, 14.498], [5.468, 5.992, 22.567], [8.967, 2.216, 21.175], [0.216, 4.697, 22.934], [9.042, 6.718, 13.06], [8.437, 8.466, 12.502], [3.688, 3.81, 19.147], [1.967, 7.461, 21.173], [5.273, 6.62, 18.48], [7.217, 8.581, 21.463], [1.778, 6.424, 14.695], [7.372, 2.053, 16.629], [7.637, 1.188, 10.893], [2.068, 1.005, 12.495], [2.359, 3.101, 13.777], [9.963, 9.555, 13.359], [7.648, 5.401, 13.824], [4.442, 4.751, 16.737], [0.146, 0.812, 12.893], [6.497, 7.697, 12.52], [5.958, 6.115, 14.947], [0.891, 4.734, 14.243], [3.614, 7.007, 15.541], [0.394, 7.539, 15.648], [5.63, 2.712, 17.435], [9.686, 9.176, 15.304], [8.706, 4.116, 14.814], [0.117, 6.073, 12.153]]}, "structure_after_r2SCAN": {"cell_angstrom": [10.5, 10.5, 28.0], "elements": "O Si O O O O O O O O O O O Si Si Si O O Si Si O O O O Si Si O Si Si O Si O Si O O O O Si O Si Si O O O Si O O O O O Si O O O O O O O Si O Si O Si O O Si Si Si Si O O O Hf O O Hf Hf O O O O O O O O O O O O Hf O O O Hf O Hf O O O O O O Hf O Hf O O Hf Hf Hf O O Hf O O O Hf Hf O O O O Hf O Hf Hf O Hf O Hf O Hf O O Hf Hf O O O Hf O O O Hf Mg Sc Sc O Sc O Mg O Mg O O O O O O Sc O Mg", "tags": "011001110001000011001101111100011001001110000010100101100001111000110011111211222221112122211112112122211122112122221122112121221122211222111212111111111111111111", "positions_angstrom": [[9.02, 7.674, 5.89], [2.876, 10.412, 11.492], [3.115, 7.076, 10.464], [6.569, 7.898, 8.5], [5.704, 0.952, 7.542], [3.263, 9.045, 12.222], [8.522, 8.235, 10.396], [2.586, 1.95, 9.202], [7.184, 9.766, 5.952], [5.627, 4.313, 5.324], [6.888, 3.154, 7.208], [1.261, 3.288, 11.11], [9.786, 10.264, 5.85], [10.114, 6.482, 6.228], [3.222, 9.884, 6.17], [6.782, 3.162, 5.58], [1.909, 3.231, 16.845], [2.666, 0.847, 17.563], [4.653, 4.762, 6.59], [9.652, 3.538, 5.864], [3.772, 3.11, 11.267], [0.682, 6.074, 10.316], [3.261, 10.345, 7.722], [5.805, 2.442, 9.674], [5.873, 6.228, 11.804], [2.066, 6.217, 9.578], [1.981, 10.068, 10.142], [4.687, 5.275, 15.102], [9.175, 4.836, 8.486], [6.327, 1.685, 5.09], [5.993, 0.391, 6.018], [7.119, 10.312, 9.673], [6.544, 0.596, 13.414], [0.166, 2.249, 5.723], [3.303, 5.57, 6.165], [1.876, 6.929, 12.821], [5.41, 5.811, 7.555], [2.508, 6.942, 6.582], [2.241, 8.535, 17.049], [4.934, 1.994, 11.02], [7.706, 8.887, 9.173], [2.224, 7.022, 8.175], [3.272, 8.268, 6.09], [9.987, 6.098, 7.82], [8.67, 9.215, 6.38], [1.891, 0.118, 5.549], [9.669, 1.656, 11.212], [4.352, 3.371, 7.426], [7.708, -0.049, 12.442], [10.084, 5.055, 5.418], [0.534, 0.724, 6.252], [9.491, 3.977, 9.835], [1.067, 7.062, 5.871], [4.258, 0.551, 10.884], [5.652, 6.184, 10.203], [8.748, 9.251, 8.002], [8.274, 3.358, 5.008], [9.363, 3.619, 7.448], [5.638, 2.512, 8.015], [6.07, 1.767, 12.183], [10.134, 3.201, 11.064], [6.558, 4.902, 12.29], [10.211, 3.718, 14.01], [4.597, 10.316, 5.45], [0.81, 0.624, 7.882], [6.348, 6.304, 8.755], [2.55, 3.274, 10.119], [3.126, 7.449, 12.012], [2.168, 0.381, 8.772], [7.698, 5.417, 8.75], [9.68, 3.981, 12.409], [2.679, 4.667, 9.346], [0.715, 7.097, 17.38], [10.512, -0.012, 15.896], [7.56, 8.141, 19.063], [2.155, 0.302, 22.288], [3.809, 2.33, 16.702], [2.532, 6.058, 17.79], [3.904, 6.701, 22.72], [3.904, 9.508, 22.66], [7.402, 9.51, 22.668], [7.406, 1.451, 22.718], [3.904, 4.259, 22.666], [9.207, 7.979, 17.088], [7.396, 3.112, 19.106], [3.798, 8.539, 19.055], [9.144, 4.305, 20.712], [5.774, 8.19, 16.459], [9.153, 7.026, 20.904], [9.153, 0.304, 22.29], [5.653, 9.553, 20.707], [3.504, 1.904, 14.866], [5.49, 9.943, 13.801], [7.232, 7.133, 17.445], [10.609, 5.372, 18.203], [2.154, 5.553, 22.292], [9.321, 2.559, 17.086], [3.724, 4.527, 14.052], [9.143, 9.554, 20.706], [0.375, 2.234, 14.134], [7.402, 4.261, 22.674], [5.653, 4.305, 20.711], [5.655, 0.304, 22.292], [7.932, 0.086, 17.578], [5.778, 4.17, 18.403], [7.841, 8.421, 14.547], [3.904, 1.449, 22.718], [0.405, 2.89, 21.192], [0.558, 1.504, 17.002], [1.97, 4.29, 18.57], [2.152, 4.301, 20.71], [0.494, 8.322, 19.037], [3.906, 8.139, 21.189], [2.155, 1.774, 20.901], [5.654, 7.026, 20.907], [2.152, 9.55, 20.705], [4.022, 7.444, 17.401], [9.148, 3.975, 18.524], [0.402, 9.508, 22.658], [0.405, 6.701, 22.718], [0.278, 0.3, 18.573], [7.121, 1.393, 14.652], [0.405, 8.138, 21.188], [4.49, 6.75, 12.604], [7.404, 2.894, 21.195], [2.138, 9.735, 18.639], [7.406, 6.702, 22.721], [3.905, 2.89, 21.192], [0.45, 2.998, 19.083], [9.13, 9.495, 18.57], [0.406, 1.45, 22.717], [9.153, 5.555, 22.295], [5.656, 1.776, 20.906], [7.711, 5.191, 17.674], [5.924, 8.063, 14.36], [5.655, 5.554, 22.296], [9.154, 1.778, 20.904], [0.403, 4.259, 22.663], [9.204, 6.612, 12.948], [8.58, 8.341, 12.371], [3.858, 3.423, 18.879], [2.154, 7.024, 20.903], [5.459, 6.229, 18.211], [7.404, 8.143, 21.192], [2.085, 6.138, 14.541], [7.516, 1.665, 16.574], [7.725, 1.134, 10.839], [2.117, 0.964, 12.433], [2.521, 2.911, 13.56], [10.127, 9.38, 13.184], [7.858, 5.256, 13.676], [4.688, 4.364, 16.463], [0.199, 0.697, 12.913], [6.66, 7.574, 12.391], [6.193, 5.907, 14.827], [1.088, 4.582, 13.91], [3.853, 6.715, 15.376], [0.606, 7.14, 15.436], [5.755, 2.31, 17.277], [9.889, 8.77, 15.084], [8.976, 4.187, 14.856], [0.333, 5.915, 12.202]]}, "run_times": ["melt and quench of 2 cells with the learned potential PET-MAD, 64 runs (162 atoms): 2,001 to 4,975 s each on 4 vCPUs (AMD EPYC, Intel Xeon).", "r²SCAN relaxation, 128 runs (162 atoms): 108 to 693 s each on 16 vCPUs (AMD EPYC, Intel Xeon).", "HSE06 single point, 4 runs (162 atoms): 415 to 692 s each on 16 vCPUs (AMD EPYC)."]}